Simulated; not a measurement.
{"formula": "SrF2", "space_group": "Fm-3m", "property": "relaxed structure and ground state", "method": {"name": "rev-vdW-DF2", "program": "VASP 6.6.1", "in_general": "The crystal is relaxed with density functional theory in VASP, a plane-wave PAW code, using rev-vdW-DF2, a nonlocal van der Waals functional, with spin. DFT starts from a learned potential's guess (PET-MAD or PET-OMat) where that lies near the starting structure, and from the starting structure too where the guess goes far. A few collinear magnetic orders are tried wherever a moment survives, and the relaxation keeps the starting symmetry unless such an order lowers it. All this is at 0 K, for perfectly ordered crystals, without zero-point energy, spin–orbit coupling or a Hubbard U. VASP gives the energies, forces and stresses, and our own optimiser moves the atoms and the cell, with the stress corrected for the finite cutoff."}, "values": {"volume_Å3_per_atom": 16.33, "density_g_per_cm3": 4.26, "formation_energy_eV_per_atom": -4.088, "band_gap_eV": 6.71, "least_direct_gap_eV": 6.82, "magnetic_order": "none"}, "structure": {"cell": {"a": 5.808}, "sites": [["Sr", "4a", 0, 0, 0], ["F", "8c", 0.25, 0.25, 0.25]], "relaxed_in": "rev-vdW-DF2", "starting_structure": "a measured one from the Crystallography Open Database", "before_relaxation": {"space_group": "Fm-3m", "cell": {"a": 5.8}, "sites": [["Sr", "4a", 0, 0, 0], ["F", "8c", 0.25, 0.25, 0.25]]}}, "measured": ["Measured at an unlisted temperature: a = 5.800 Å (Wyckoff, Crystal Structures, volume 1, 1963; COD 9009043). The relaxed volume is 0.4% larger."], "notes_on_the_results": {"notes": ["Relaxed SrF₂: space group Fm-3m, 3 atoms in the primitive cell, 16.33 Å³ per atom, 4.26 g/cm³", "Neighbours: Sr has 8 F at 2.51 Å [SrF₈ cube]. F has 4 Sr at 2.51 Å.", "Formation energy: −4.088 eV per atom, from fcc Sr (space group Fm-3m) and F₂ molecules.", "Magnetism: no moments survive from a start with parallel spins.", "Band gap (rev-vdW-DF2): 6.71 eV, indirect, from X to Γ. The least direct gap is 6.82 eV, at Γ."]}, "run_times": {"this_calculation": ["VASP, rev-vdW-DF2 single point, 2 runs (3 atoms): 13 s (432 k-points) and 14 s (5×5×5 k-mesh, spin-polarised, light settings) on 16 vCPUs (AMD EPYC).", "The learned potential PET-OMat, finite-difference Hessian to precondition DFT's relaxation (3 atoms): 12 s on 4 vCPUs (AMD EPYC).", "VASP, rev-vdW-DF2 relaxation (3 atoms, 5×5×5 k-mesh, 3 steps): 28 s on 16 vCPUs (AMD EPYC).", "VASP, rev-vdW-DF2 single point with band energies (3 atoms, 6×6×6 k-mesh, bands at 51 k-points): 18 s on 16 vCPUs (AMD EPYC).", "Together these used 20 vCPU-minutes."]}}